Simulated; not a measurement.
{"formula": "Y7Zn", "space_group": "P4/mmm", "property": "Bader charges", "method": {"name": "r²SCAN, with Bader's analysis of the density", "program": "our DFT code", "known_error": "In our tests on over 100 crystals, our DFT code's and VASP's mean charges of an element differed by 0.01 e in the median, and by about 0.3 e at most, in perchlorates, where our DFT code's match a calculation with all the electrons."}, "notes": ["A Bader charge is not an oxidation state: in a salt it's usually smaller, and in an alloy it also counts how the atoms share the space.", "Our own script averages the atoms' charges, and gives any maximum of the density on a bond between two like atoms of a non-metal or metalloid to those atoms."], "caution": "Some of these results are doubtful; see the notes after them.", "structure": {"cell": {"a": 3.604, "c": 18.958}, "sites": [["Y", "1a", 0, 0, 0], ["Y", "2g", 0, 0, 0.2699], ["Y", "2h", 0.5, 0.5, 0.1362], ["Y", "2h", 0.5, 0.5, 0.4075], ["Zn", "1b", 0, 0, 0.5]], "relaxed_in": "r²SCAN", "starting_structure": "a calculated one from the Alexandria database"}, "values": {"mean_charges_e": null}, "ground_state": {"method": "r²SCAN", "program": "our DFT code", "energy_above_hull_meV_per_atom": 41, "magnetic_order": "antiferromagnetic"}, "notes_on_the_results": {"notes": ["A run for this analysis departs from the ground state's: a moment differs by 0.57 μB. So one of the two isn't converged, or they are in different states. For that reason its figures, which follow, don't count as the crystal's values.", "Bader charges, in e, as each element's mean: Zn −1.73.", "The density has maxima away from the nuclei, whose 0.72 electrons per formula unit belong to no atom.", "Some are so faint that a small change of the density could remove them. Y has +0.35 e with them and about +0.25 without, so its charge is not settled.", "The atoms' regions have mean volumes, in Å³, of: Y 29.7 and Zn 30.8. They leave out 3% of the cell, where the density is under 0.001 electrons per bohr³ or belongs to no atom.", "The remaining notes are on the crystal's structure and ground state.", "DFT often gives a metal weak moments that the real one lacks, so this one's may not be real.", "In its magnetic order, a distortion shifts atoms by up to 0.02 Å, which is averaged out in the structure that is given."]}, "run_times": {"this_property": ["Our DFT code, r²SCAN single point with Bader charges (16 atoms, 200 k-points, spin-polarised): 13 min on 16 vCPUs (AMD EPYC)."]}}